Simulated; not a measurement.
{"formula": "Ca2Mg5P3N2", "space_group": "I4/mmm", "property": "Bader charges", "method": {"name": "r²SCAN, with Bader's analysis of the density", "program": "our DFT code", "known_error": "In our tests on over 100 crystals, our DFT code's and VASP's mean charges of an element differed by 0.01 e in the median, and by about 0.3 e at most, in perchlorates, where our DFT code's match a calculation with all the electrons."}, "notes": ["Sites are numbered by element in the order of the structure's list, and are given only where an element's atoms differ by 0.05 e or more.", "A Bader charge is not an oxidation state: in a salt it's usually smaller, and in an alloy it also counts how the atoms share the space.", "Our own script averages the atoms' charges, and gives any maximum of the density on a bond between two like atoms of a non-metal or metalloid to those atoms.", "Electrons between the atoms, as in an electride, count as an atom's unless the density has a maximum there."], "structure": {"cell": {"a": 4.161, "c": 23.164}, "sites": [["Ca", "4e", 0, 0, 0.1961], ["Mg", "2a", 0, 0, 0], ["Mg", "8g", 0, 0.5, 0.0922], ["P", "2b", 0, 0, 0.5], ["P", "4e", 0, 0, 0.3251], ["N", "4e", 0, 0, 0.089]], "relaxed_in": "r²SCAN", "starting_structure": "a calculated one from the Alexandria database"}, "values": {"mean_charges_e": {"Ca": 1.43, "Mg": 1.67, "P": -2.15, "N": -2.38}, "charges_of_unlike_sites_e": {"P1": -2.25, "P2": -2.1}, "mean_basin_volumes_Å3": {"Ca": 13.6, "Mg": 5.5, "P": 36.3, "N": 18.5}}, "ground_state": {"method": "r²SCAN", "program": "our DFT code", "energy_above_hull_meV_per_atom": 98, "magnetic_order": "none"}, "run_times": {"this_property": ["Our DFT code, r²SCAN single point with Bader charges (12 atoms, 576 k-points): 18 s on 4 vCPUs (AMD EPYC)."]}}